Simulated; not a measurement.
{"formula": "GaOF", "space_group": "P2_1/c", "property": "orbital make-up of the electronic states", "method": {"name": "r²SCAN, with Löwdin's projections of the states", "program": "our DFT code", "known_error": "In our tests on 61 crystals, our DFT code and VASP agreed within 0.05 eV on a centre and 1 point on a share nine times in ten, but another choice of orbitals often changes a share by 10 to 60% of itself, and typically moves a centre by 0.1 eV, or by 0.3 for an early metal's d and 0.7 for a metal's p."}, "notes": ["Our DFT code projects the states on free atoms' orbitals, made orthogonal by Löwdin's method, and our own script averages over energy, so counts and shares are approximate.", "A shell's centre is the mean energy of the middle 80% of its filled states, over all its element's atoms, and its marks are the means around their 10% and 90% points. Its count includes its share of the bonds, so a formally empty shell has one too.", "What a shell has below the lowest energy that is counted, as in the 2s bands of N, O and F, is left out, so its count can be short.", "Energies are from the valence-band top, and states are counted down to −12 eV, or −17 for Ga 4s. A shell may have gaps between its marks, so its centre is a mean and needn't be a level. Weight in a distant band can pull a mark far out, and the centre too.", "The shares of the highest filled and the lowest empty state are means over any states that are degenerate with them. Those within 0.3 eV can differ, since a flatter band nearby can outweigh that state.", "The rest of the states lies in shells that aren't named, such as most elements' outer s, or in no orbital, as between the atoms.", "The remaining notes are on the crystal's structure and ground state.", "The gap in r²SCAN is typically 20 to 30% too narrow, by our tests."], "caution": "The crystal's structure or ground state is in some doubt; see the notes after the results.", "values": {"filled_shells": {"Ga 4s": {"electrons_per_atom": 0.5, "centre_eV": -5.59, "lower_mark_eV": -7.4, "upper_mark_eV": -2.6}, "Ga 4p": {"electrons_per_atom": 0.7, "centre_eV": -3.44, "lower_mark_eV": -6.0, "upper_mark_eV": -1.1}, "O 2p": {"electrons_per_atom": 5.0, "centre_eV": -1.74, "lower_mark_eV": -5.0, "upper_mark_eV": -0.2}, "F 2p": {"electrons_per_atom": 5.5, "centre_eV": -3.32, "lower_mark_eV": -5.7, "upper_mark_eV": -1.8}}, "shares_within_0.3_eV_of_the_valence_band_top_percent": {"O 2p": 94, "F 2p": 3, "Ga 4p": 1, "the rest": 2}, "shares_within_0.3_eV_of_the_conduction_band_bottom_percent": {"Ga 4s": 66, "Ga 4p": 5, "O 2p": 2, "F 2p": 2, "the rest": 25}, "shares_of_the_highest_filled_state_percent": {"O 2p": 95, "F 2p": 2, "Ga 4p": 1, "the rest": 2}, "shares_of_the_lowest_empty_state_percent": {"Ga 4s": 72, "F 2p": 1, "Ga 4p": 1, "the rest": 25}}, "structure": {"cell": {"a": 4.939, "b": 4.736, "c": 6.159, "beta": 101.65}, "sites": [["Ga", "4e", 0.2074, 0.0952, 0.1847], ["O", "4e", 0.0862, 0.182, 0.8866], ["F", "4e", 0.4516, 0.8151, 0.3196]], "relaxed_in": "r²SCAN", "starting_structure": "a calculated one from the Open Quantum Materials Database"}, "ground_state": {"method": "r²SCAN", "program": "our DFT code", "energy_above_hull_meV_per_atom": 40, "magnetic_order": "none"}, "notes_on_the_results": {"notes": ["The remaining notes are on the crystal's structure and ground state.", "The crystal's relaxation moved far from the starting structure.", "Another structure of this formula, one from OQMD in space group P4_12_12, lies 26 meV per atom below the crystal."]}, "run_times": {"this_property": ["Our DFT code, r²SCAN single point with density of states (12 atoms, 120 k-points, 1,296-point k-mesh for the density of states): 11 s on 16 vCPUs (AMD EPYC)."]}}